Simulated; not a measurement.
{"formula": "Pd6Zn5Al", "space_group": "Immm", "property": "optical response and colour of a metal", "method": {"name": "r²SCAN", "program": "dft", "known_error": "In our tests on 21 metals, its reflectance near 633 nm missed the measured one by 4 percentage points in the median, but by 19 to 28 in copper, TiN and AuAl₂, and in an earlier test by 38 in VN."}, "notes": ["The spectrum is that of independent particles, without local fields or spin–orbit coupling. The free electrons' damping isn't calculated, but taken as 0.1 eV. The transitions between bands are smeared by 0.1 eV, and their lifetimes, which would smooth peaks and dips, are left out.", "A reflectance is a flat surface's at normal incidence, and the colour is that of its mirror reflection in daylight. They and ε are means over polarisations. The film is free-standing and has that mean ε, and the sunlight is AM1.5G. The sphere is far smaller than the wavelength, and a value for a range is a mean over photon energy.", "The lowest plasmon is taken as the first energy at which ε₁ rises through zero with an ε₂ under 2, or under 5 if that zero is sharp."], "caution": "The crystal's structure or ground state is in some doubt; see the notes after the results.", "structure": {"cell": {"a": 4.062, "b": 6.772, "c": 12.176}, "sites": [["Pd", "4g", 0, 0.2586, 0], ["Pd", "8l", 0, 0.2458, 0.3347], ["Zn", "2b", 0, 0.5, 0.5], ["Zn", "4i", 0, 0, 0.1647], ["Zn", "4j", 0.5, 0, 0.3294], ["Al", "2c", 0.5, 0.5, 0]], "relaxed_in": "r²SCAN", "starting_structure": "a calculated one from the Alexandria database"}, "values": {"unscreened_plasma_energy_of_free_electrons_eV": 7.12, "least_unscreened_plasma_energy_over_polarisations_eV": 5.9, "polarisation_of_plasmon_and_onset": "along b", "lowest_plasmon_eV": null, "interband_onset_eV": null, "reflectance_percent": {"450 nm": 45, "550 nm": 55, "633 nm": 64, "650 nm": 66}, "permittivity_at_633_nm": {"ε1": -7.3, "ε2": 8.4}, "interband_ε2": {"0.5 eV": 24, "0.75 eV": 17, "1 eV": 13, "1.25 eV": 11, "1.5 eV": 9.2, "2 eV": 7.7, "3 eV": 8.2, "5 eV": 6.8}, "plasmonic_quality_−ε1/ε2_at_633_nm": 0.87, "colour_CIELAB": {"L*": 79, "a*": 4, "b*": 10, "C*": 11}, "sunlight_absorbed_by_an_opaque_piece_percent": 31, "daylight_through_a_10_nm_film_percent": 43, "width_of_hyperbolic_range_eV": 0.0, "absorption_of_a_small_sphere_in_water_um2_per_um3": {"400 to 700 nm": 27, "700 to 1350 nm": 4.9}, "mean_interband_ε2_from_800_to_2500_nm": 14}, "ground_state": {"method": "r²SCAN", "program": "dft", "energy_above_hull_meV_per_atom": 4, "magnetic_order": "none"}, "notes_on_the_results": {"notes": ["The free electrons' plasma energy is 7.12 eV (6.2 along a, 8.9 along b and 5.9 along c). The plasmon is given for light polarised along b, where the crystal conducts best. That polarisation's ε₁ first rises through zero at 6.97 eV, but with an ε₂ of 3.5 that is too damped to count as a plasmon. With such a loss a zero counts only if its width is under a fifth of its energy, and this one's width is 4.66 eV. That polarisation has no plasmon up to 24 eV.", "For light polarised along b, the ε₂ of the transitions between bands is already over 1 at 0.3 eV, the lowest energy that is looked at, so no onset is given.", "At 633 nm, by axis, ε is −4.5 + 11i along a, −13 + 4.1i along b and −4.2 + 11i along c. Depending on the polarisation, it reflects 54% along a, 86% along b and 53% along c, a contrast of 33 points.", "The absorption of a small sphere of it in water has no strong, clear peak between 0.5 and 5 eV. The sphere's plasmon needs ε₁ near −3.5 and a small ε₂.", "From 3.46 eV to 5.34 eV, ε₁ is negative for one polarisation and positive for another, and that is the widest of several such stretches. But to count as hyperbolic it has to be larger in size than ε₂ in both, and no such range is 0.05 eV wide. Within that stretch it comes nearest at 5.21 eV, where ε is 1.3 + 8.5i along a, −0.97 + 6.1i along b and 1.4 + 8.4i along c.", "The remaining notes are on the crystal's structure and ground state.", "The crystal's relaxation moved far from the starting structure."]}, "run_times": {"this_property": ["r²SCAN single point with independent-particle optics (12 atoms, 432 k-points, 171 bands, k·p interpolation between the k-points): 5.2 min on 4 vCPUs (AMD EPYC)."]}}